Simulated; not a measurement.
{"material": "amorphous Zr₀.₈Be₀.₂O₁.₈ on GaN", "family": "amorphous insulators on GaN and silicon carbide", "design": {"channel": "GaN", "host": "Zr", "guest": "Be", "share": 0.2, "nitrogen": 0}, "what": "one cell of amorphous Zr₀.₈Be₀.₂O₁.₈", "formula": "Be7Zr28O63", "method": "Quenched from the melt with the learned potential PET-MAD, which also gave the vibrations, and relaxed with its cell in r²SCAN (our DFT code). The gap with vibrations is from one snapshot, so its difference from the gap at rest is noisy. A gap is at Γ. It passes over one filled level for every 20 anions, and up to as many empty ones that are spread over fewer than ten atoms. The optical permittivity is from r²SCAN in VASP.", "check_against_measurements": {"summary": "Barriers for holes were compared with 18 photoemission values from three groups, mostly of simple oxides on GaN. A change of insulator within one group's values was 0.63 eV off, against 1.03 eV for predicting no change, but among the metal oxides alone it was hardly better than predicting no change. Barriers for electrons failed the same check (1.6 eV off, no better than no change), and oxynitrides, the interface's own dipole and the other properties are unchecked.", "properties": {"barrier for holes": {"bar": "missed, with an error in a change of 0.63 eV, where 0.5 was allowed and predicting no change gives 1.03", "least_change_taken_as_resolved": "0.65 eV"}}, "failed": {"barrier for electrons": "an error in a change of 1.63 eV, against a bar of 0.50 and 1.60 for predicting no change"}}, "known_limit": "Against 12 measured cases on GaN and SiC, ten of this method's conduction edges were within about 0.8 eV, as often high as low. MgO's was about 3 eV too low, and that of an oxide of Al and Ti 1.5 eV too high. So a change in the barrier for electrons between insulators was no better than predicting none.", "caveats": ["By our own rule, a cell is partly crystallised if its cations' strongest Bragg peak is over half a perfect crystal's. Glassy ones have 0.15 to 0.4 of it, and some lie between.", "The hybrid's gaps of these glasses can miss those of real films by about 2 eV either way. Silica's is 9.9 eV against a measured 8.9 (Afanas'ev and Stesmans, 2000), and MgO's barriers on GaN are 2.3 eV for holes and 0.1 for electrons, against a measured 1.2 and 2.8 (Supardan and colleagues, 2019)."], "quench_ps": 14.4, "partly_crystallised": false, "density_g_cm3": 5.028, "optical_permittivity_zz": 4.429, "gap_ev": {"r2scan": 4.24, "hse06": 5.342, "dielectric_dependent_pbe0": 5.877, "dielectric_dependent_pbe0_with_vibrations": 5.71}, "cations": {"Be": {"anions_around": 3.571, "median_bond_angstrom": 1.589}, "Zr": {"anions_around": 6.643, "median_bond_angstrom": 2.136}}, "largest_force_left_ev_angstrom": 0.048, "structure_from_learned_potential": {"lattice_angstrom": [[10.625, 0.0, 0.0], [0.0, 10.625, 0.0], [0.0, 0.0, 10.625]], "sites_fractional": [["O", 0.5938, 0.4374, 0.4495], ["O", 0.5877, 0.5544, 0.9679], ["O", 0.8224, 0.7478, 0.4874], ["O", 0.1508, 0.314, 0.6262], ["Be", 0.5596, 0.4269, 0.8701], ["Zr", 0.7446, 0.5265, 0.0959], ["O", 0.8098, 0.4858, 0.9189], ["Zr", 0.1909, 0.3292, 0.2634], ["Zr", 0.093, 0.1418, 0.5255], ["O", 0.583, 0.2049, 0.1348], ["O", 0.6827, 0.23, 0.5948], ["Zr", 0.3579, 0.0234, 0.7444], ["O", 0.835, 0.4805, 0.5098], ["O", 0.3753, 0.3579, 0.2137], ["O", 0.3614, 0.0256, 0.2016], ["Be", 0.7836, 0.3411, 0.9331], ["O", 0.6955, 0.7802, 0.8614], ["O", 0.3775, 0.0689, 0.937], ["Zr", 0.0587, 0.3003, 0.7868], ["Zr", 0.1921, 0.5092, 0.558], ["O", 0.9248, 0.1907, 0.4576], ["O", 0.6127, 0.7302, 0.6384], ["Zr", 0.7641, 0.1479, 0.747], ["O", 0.3718, 0.6262, 0.9116], ["Zr", 0.7071, 0.0868, 0.4457], ["Zr", 0.9018, 0.3607, 0.3749], ["Zr", 0.8015, 0.8181, 0.6837], ["O", 0.8114, 0.502, 0.2788], ["Be", 0.133, 0.5157, 0.0376], ["O", 0.7093, 0.7095, 0.2363], ["O", 0.3525, 0.4271, 0.5285], ["O", 0.1431, 0.6746, 0.4384], ["O", 0.2062, 0.521, 0.1646], ["Be", 0.8477, 0.7409, 0.19], ["Zr", 0.9858, 0.2004, 0.0557], ["Zr", 0.027, 0.8039, 0.0507], ["Zr", 0.2379, 0.0227, 0.0567], ["O", 0.8926, 0.6516, 0.0669], ["Zr", 0.446, 0.7821, 0.5513], ["O", 0.4367, 0.1957, 0.7202], ["O", 0.5385, 0.4855, 0.7337], ["Zr", 0.0389, 0.9838, 0.7988], ["Zr", 0.3667, 0.0438, 0.3843], ["Zr", 0.2262, 0.713, 0.2702], ["Zr", 0.9892, 0.8404, 0.4344], ["O", 0.1872, 0.0452, 0.6725], ["O", 0.5751, 0.4863, 0.1918], ["O", 0.0919, 0.4189, 0.4079], ["O", 0.2, 0.8421, 0.1323], ["O", 0.7826, 0.3353, 0.0848], ["O", 0.5703, 0.8835, 0.079], ["O", 0.8419, 0.8737, 0.1182], ["O", 0.4213, 0.8264, 0.7663], ["O", 0.0002, 0.3145, 0.2112], ["O", 0.1185, 0.1517, 0.896], ["Zr", 0.7118, 0.6041, 0.413], ["Be", 0.8589, 0.5071, 0.6443], ["O", 0.0335, 0.9957, 0.0299], ["O", 0.494, 0.1941, 0.4316], ["Zr", 0.5474, 0.3266, 0.3004], ["O", 0.8242, 0.1041, 0.1265], ["O", 0.0001, 0.7603, 0.2511], ["O", 0.9305, 0.421, 0.7289], ["O", 0.1258, 0.646, 0.9705], ["O", 0.1264, 0.5721, 0.7344], ["O", 0.123, 0.9762, 0.4254], ["O", 0.6332, 0.0684, 0.8764], ["O", 0.2359, 0.1942, 0.3961], ["O", 0.4122, 0.9706, 0.5654], ["O", 0.6534, 0.3054, 0.8614], ["O", 0.9742, 0.7892, 0.8603], ["O", 0.5726, 0.9702, 0.3604], ["O", 0.9668, 0.1444, 0.6924], ["O", 0.7315, 0.245, 0.3156], ["O", 0.9813, 0.8824, 0.6275], ["O", 0.8436, 0.9787, 0.8228], ["Zr", 0.5062, 0.3403, 0.6037], ["Zr", 0.418, 0.5123, 0.086], ["O", 0.7306, 0.9938, 0.6095], ["O", 0.4374, 0.371, 0.9501], ["O", 0.8495, 0.9725, 0.3536], ["O", 0.2056, 0.8962, 0.8688], ["Zr", 0.5439, 0.6709, 0.8122], ["O", 0.5423, 0.6953, 0.4093], ["Zr", 0.9592, 0.5822, 0.8599], ["Zr", 0.7151, 0.9261, 0.9765], ["Zr", 0.5147, 0.1985, 0.9614], ["Be", 0.7326, 0.2176, 0.1618], ["O", 0.4001, 0.6798, 0.1848], ["O", 0.3522, 0.8334, 0.3679], ["O", 0.8822, 0.2353, 0.892], ["O", 0.318, 0.6653, 0.6268], ["Be", 0.8475, 0.9881, 0.2109], ["O", 0.0688, 0.4114, 0.9577], ["O", 0.1729, 0.1859, 0.1307], ["Zr", 0.5319, 0.8134, 0.2497], ["Zr", 0.2452, 0.7112, 0.8106], ["O", 0.8493, 0.6349, 0.7087]]}, "structure_after_r2scan": {"lattice_angstrom": [[10.691, -0.181, 0.054], [-0.181, 10.488, -0.165], [0.054, -0.165, 10.684]], "sites_fractional": [["O", 0.5911, 0.4325, 0.4482], ["O", 0.5878, 0.5578, 0.9719], ["O", 0.8254, 0.7451, 0.4859], ["O", 0.1462, 0.3127, 0.6247], ["Be", 0.5627, 0.4278, 0.8705], ["Zr", 0.7434, 0.5261, 0.0973], ["O", 0.8053, 0.4859, 0.9185], ["Zr", 0.1884, 0.3328, 0.2637], ["Zr", 0.0845, 0.1425, 0.5277], ["O", 0.5808, 0.2001, 0.1323], ["O", 0.6807, 0.2239, 0.5932], ["Zr", 0.3537, 0.0213, 0.7448], ["O", 0.8279, 0.4801, 0.5092], ["O", 0.3729, 0.3632, 0.2191], ["O", 0.3555, 0.0412, 0.2121], ["Be", 0.7824, 0.3393, 0.9338], ["O", 0.6987, 0.7815, 0.861], ["O", 0.3765, 0.0691, 0.9381], ["Zr", 0.0529, 0.3056, 0.7868], ["Zr", 0.1928, 0.5055, 0.5616], ["O", 0.9198, 0.193, 0.4577], ["O", 0.611, 0.7306, 0.6401], ["Zr", 0.7639, 0.147, 0.7436], ["O", 0.3717, 0.6257, 0.9123], ["Zr", 0.7306, 0.0812, 0.4418], ["Zr", 0.8994, 0.3635, 0.3733], ["Zr", 0.7984, 0.8163, 0.6821], ["O", 0.8155, 0.5024, 0.278], ["Be", 0.1296, 0.5181, 0.0386], ["O", 0.7139, 0.7082, 0.2363], ["O", 0.352, 0.4279, 0.5405], ["O", 0.1391, 0.6853, 0.4324], ["O", 0.2054, 0.5229, 0.1623], ["Be", 0.852, 0.7422, 0.1887], ["Zr", 0.9869, 0.2023, 0.0507], ["Zr", 0.0301, 0.8081, 0.0517], ["Zr", 0.2415, 0.0303, 0.0641], ["O", 0.8958, 0.6495, 0.0661], ["Zr", 0.4471, 0.7812, 0.5528], ["O", 0.4389, 0.1941, 0.7251], ["O", 0.5412, 0.4856, 0.7371], ["Zr", 0.0398, 0.981, 0.7917], ["Zr", 0.3408, 0.0423, 0.394], ["Zr", 0.2295, 0.7152, 0.2634], ["Zr", 0.9987, 0.8272, 0.4347], ["O", 0.1881, 0.0491, 0.6686], ["O", 0.5766, 0.4815, 0.1956], ["O", 0.0892, 0.4261, 0.4094], ["O", 0.2057, 0.8441, 0.1316], ["O", 0.7799, 0.3345, 0.0841], ["O", 0.5766, 0.8798, 0.0803], ["O", 0.8462, 0.8706, 0.1137], ["O", 0.4212, 0.8256, 0.7672], ["O", 0.9982, 0.3083, 0.2134], ["O", 0.1065, 0.1528, 0.8898], ["Zr", 0.7089, 0.5996, 0.4102], ["Be", 0.8549, 0.5031, 0.6439], ["O", 0.0406, 0.0037, 0.0517], ["O", 0.4665, 0.2025, 0.4353], ["Zr", 0.5401, 0.3158, 0.2993], ["O", 0.8189, 0.0994, 0.1199], ["O", 0.0015, 0.7612, 0.2469], ["O", 0.9212, 0.4141, 0.7252], ["O", 0.1255, 0.6474, 0.9718], ["O", 0.1261, 0.5608, 0.741], ["O", 0.1373, 0.9734, 0.4277], ["O", 0.6345, 0.0645, 0.8735], ["O", 0.2182, 0.1991, 0.3934], ["O", 0.4131, 0.9694, 0.5661], ["O", 0.6538, 0.3059, 0.8589], ["O", 0.9782, 0.7912, 0.8633], ["O", 0.5911, 0.9734, 0.3582], ["O", 0.9638, 0.1434, 0.6886], ["O", 0.7288, 0.2414, 0.3144], ["O", 0.9831, 0.8827, 0.625], ["O", 0.8466, 0.9788, 0.8229], ["Zr", 0.5058, 0.3331, 0.6011], ["Zr", 0.4217, 0.51, 0.0893], ["O", 0.7397, 0.9903, 0.6071], ["O", 0.4398, 0.3683, 0.9504], ["O", 0.8658, 0.9711, 0.3465], ["O", 0.2041, 0.8994, 0.8667], ["Zr", 0.5438, 0.6715, 0.816], ["O", 0.5441, 0.6957, 0.4095], ["Zr", 0.9544, 0.5844, 0.8614], ["Zr", 0.7204, 0.9332, 0.9797], ["Zr", 0.5186, 0.1977, 0.9577], ["Be", 0.7302, 0.215, 0.1604], ["O", 0.4046, 0.6806, 0.1843], ["O", 0.3578, 0.8343, 0.3658], ["O", 0.879, 0.235, 0.8915], ["O", 0.3072, 0.6704, 0.6241], ["Be", 0.8573, 0.9883, 0.2052], ["O", 0.061, 0.4099, 0.962], ["O", 0.1795, 0.2033, 0.1171], ["Zr", 0.5424, 0.8154, 0.253], ["Zr", 0.247, 0.7093, 0.8153], ["O", 0.8531, 0.6346, 0.7086]]}, "run_times": ["r²SCAN and HSE06 on the channel's crystal in our DFT code (4 atoms): 11 s on 16 vCPUs (Intel Xeon).", "melt, quench and vibrations of the glass with PET-MAD, 6 runs (98 atoms): 1,507 to 1,770 s each on 4 vCPUs (AMD EPYC).", "r²SCAN relaxation of the glass in our DFT code, 6 runs (98 atoms): 100 to 441 s each on 16 vCPUs (AMD EPYC, Intel Xeon).", "levels of the glass in our DFT code, once with HSE06 and twice with dielectric-dependent PBE0, 6 runs (98 atoms): 173 to 365 s each on 16 vCPUs (AMD EPYC, Intel Xeon).", "melt and quench of the insulator on the channel with PET-MAD, 10 runs (289 atoms): 825 to 2,373 s each on 16 vCPUs (AMD EPYC, Intel Xeon).", "r²SCAN relaxation of the stack in our DFT code, 10 runs (379 atoms): 349 to 1,138 s each on 16 vCPUs (AMD EPYC, Intel Xeon)."]}